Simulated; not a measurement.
{"formula": "Ru4Rh7Pt", "space_group": "P-1", "property": "plasma frequency and Fermi velocity", "method": {"name": "r²SCAN", "program": "The DFT code and BoltzTraP2 26.3.1", "known_error": "In our tests on 28 metals, its plasma frequencies missed the measured ones by 13% in the median and were mostly too high, most of all in the magnets Fe and FeSn, at 1.7 and 2.6 times the measured."}, "caution": "Some of these results are doubtful; see the notes after them.", "structure": {"cell": {"a": 4.658, "b": 5.383, "c": 7.116, "alpha": 79.02, "beta": 71.02, "gamma": 89.99}, "sites": [["Ru", "2i", 0.0018, 0.6691, 0.3393], ["Ru", "2i", 0.5004, 0.9141, 0.3352], ["Rh", "1a", 0, 0, 0], ["Rh", "2i", 0.0051, 0.836, 0.6604], ["Rh", "2i", 0.4938, 0.4149, 0.3398], ["Rh", "2i", 0.4947, 0.7547, 0.0004], ["Pt", "1c", 0, 0.5, 0]], "relaxed_in": "r²SCAN", "starting_structure": "a calculated one from the Alexandria database"}, "values": {"plasma_frequency_eV": null, "rms_fermi_velocity_1e5_m_per_s": null, "resistivity_times_mean_free_path_1e-16_ohm_m2": null}, "ground_state": {"method": "r²SCAN", "program": "dft", "energy_above_hull_meV_per_atom": 33, "magnetic_order": "none"}, "notes_on_the_results": {"notes": ["The sums over the Fermi surface are at 300 K, without spin–orbit coupling. The plasma frequency is Drude's, unscreened. All electrons are taken to have one mean free path λ, which isn't calculated. Correlations that make electrons heavier are left out. The figures below failed a check, so they are only a guide, and aren't given as values.", "The plasma frequency is 6.87 eV at 8° from b, 5.73 at 2° from the normal to the bc plane and 5.31 at 19° from c, with a root mean square of 6.01. The root-mean-square velocity is 4.11 × 10⁵ m/s. On their own k-mesh, these sums have 1.13 states per eV and atom at the Fermi level.", "The resistivity times λ is 4.80 × 10⁻¹⁶ Ω m² at 7° from b, 6.58 at 9° from the normal to the bc plane and 7.73 at 12° from the normal to the ab plane, with a harmonic mean of 6.13.", "These figures aren't quite converged: between the two densest k-meshes that were used, the lowest, the middle and the highest plasma frequency differ by 0.28, 0.32 and 0.23 eV, and their root mean square by 5%.", "These figures fail our check of the slopes at some points, where the interpolated ones are about 10% too shallow."]}, "run_times": {"this_property": ["r²SCAN single point with band energies, 36 runs (12 atoms, 280 k-points): from 23 s (bands at 242 k-points) to 82 s (bands at 805 k-points) on 16 vCPUs, summing to 28 min.", "BoltzTraP2, band interpolation and Boltzmann transport, 3 runs (12 atoms): from 5 s (13 bands, 242 irreducible k-points) to 21 s (15 bands, 1,924 irreducible k-points) on 4 vCPUs (AMD EPYC), summing to 33 s.", "BoltzTraP2, band interpolation and Boltzmann transport, 2 runs (12 atoms, 15 bands): 67 s (5,475 irreducible k-points) and 16 min (16,101 irreducible k-points) on 32 vCPUs.", "Together these used 17 vCPU-hours."]}}